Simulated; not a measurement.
{"formula": "K2ZnSnSe4", "space_group": "I-42m", "property": "refractive index and optical absorption", "method": {"name": "r²SCAN+rVV10 by independent particles, moved to HSE06's gap, without excitons, local fields, phonons or spin–orbit coupling", "program": "dft", "known_error": "In our tests on 54 crystals with direct gaps over 1.2 eV, it missed the refractive index measured below the gap by 3% on average, while Abbe numbers were about a quarter too high, and absorption near the edge was often only half the measured."}, "notes": ["The onsets share the error of HSE06's gap. In our tests on 150 semiconductors to which it gave 1 to 4 eV, HSE06 missed the measured gap by 0.3 eV on average, and was up to about 1 eV too narrow in ionic ones.", "The remaining notes are on the crystal's structure and ground state.", "The gap in r²SCAN+rVV10 is typically 20 to 30% too narrow, by our tests."], "caution": "Some of these results are doubtful; see the notes after them.", "structure": {"cell": {"a": 8.002, "c": 6.669}, "sites": [["K", "4c", 0, 0.5, 0], ["Zn", "2a", 0, 0, 0], ["Sn", "2b", 0, 0, 0.5], ["Se", "8i", 0.168, 0.168, 0.246]], "relaxed_in": "r²SCAN+rVV10", "starting_structure": "a calculated one, made by putting other elements into a structure from the Materials Project or the Crystallography Open Database and relaxing it with the learned potential PET-OMat"}, "values": {"refractive_index_at_long_wavelengths": 2.38, "electronic_permittivity": 5.64, "refractive_index_at_589_nm": 2.55, "refractive_index_at_589_nm_by_polarisation": {"across c": 2.44, "along c": 2.76}, "birefringence_at_long_wavelengths": 0.256, "birefringence_at_589_nm": 0.315, "abbe_number": 8.6, "onset_of_direct_absorption_at_1_per_μm_eV": 2.87, "onset_above_band_gap_eV": 0.15, "onset_of_direct_absorption_at_10_per_μm_eV": 3.16, "direct_absorption_at_589_nm_per_μm": 0, "efficiency_of_an_ideal_solar_cell_0.5_μm_thick_by_direct_absorption_percent": 5.6}, "ground_state": {"method": "r²SCAN+rVV10", "program": "dft", "energy_above_hull_meV_per_atom": 0, "magnetic_order": "none"}, "notes_on_the_results": {"notes": ["Every transition is moved up by 0.51 eV, which makes the least direct gap 2.85 eV, as in HSE06. The band gap in HSE06 is 2.73 eV, and without phonons nothing is absorbed between the two.", "The transition across r²SCAN+rVV10's least direct gap, at Γ, is allowed: its Kane energy 2|p|²/m is 3.85 eV, as a mean over polarisations (5.8 across c and 0.00 along c). That is summed over the 2 transitions within about 0.03 eV of the lowest.", "Some polarisation reaches 1 per μm at 2.86 eV, and at 3.14 eV all of them do, a spread of 0.28 eV. By axis, it is first reached at 2.86 eV across c and 3.14 eV along c.", "Up to 10 eV, the mean ε₂, smoothed by 0.1 eV, has peaks of 5.4 at 3.5 eV, 4.7 at 4.0 eV, 10 at 5.3 eV and 8.4 at 7.0 eV.", "Sunlight (AM1.5G) offers 3.7 mA/cm² above the band gap of 2.73 eV, of which a film 500 nm thick on a mirror, with no reflection at its front, absorbs 2.5 by direct transitions. With only the radiative loss of a perfect absorber with that gap, a film's efficiency would be 5.6%.", "Spin–orbit coupling, which is left out, narrows the least direct gap by 0.14 eV, and may move the onsets by as much. The Abbe number would be lower, with the edge so near to blue light."]}, "run_times": {"this_property": ["HSE06 single point with band energies (8 atoms, 45 k-points, bands at 8 k-points): 30 s on 16 vCPUs (AMD EPYC).", "r²SCAN+rVV10 single point with independent-particle optics (8 atoms, 5×5×5 k-mesh, 93 bands, k·p interpolation between the k-points): 59 s on 4 vCPUs (Intel Xeon).", "r²SCAN+rVV10 single point with independent-particle optics (8 atoms, 5×5×5 k-mesh, 1 k-point for the optics, 15 empty bands): 34 s on 4 vCPUs (Intel Xeon).", "Together these used 14 vCPU-minutes."]}}